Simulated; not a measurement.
{"formula": "Cs2TlSbBr6", "space_group": "P2_1/c", "property": "electric field gradients and quadrupole couplings", "method": {"name": "r²SCAN+rVV10", "program": "dft", "known_error": "In our tests on 74 crystals, 83 quadrupole couplings of various elements lay typically 10% from the measured ones, and within 25% four times in five, though small ones can be far off."}, "notes": ["The gradients are for atoms at rest. Vzz is the tensor's principal value of largest size. A coupling is the size of eQVzz/h, for the isotope's tabulated quadrupole moment Q (Stone, IAEA, INDC(NDS)-0833, 2021). A site's number counts its element's sites in the structure's order.", "Spin–orbit coupling is left out, which can move the gradients at and beside Tl and Sb. In our tests it moved some heavy elements' by next to nothing, and Bi's in Bi₂Se₃ by over half.", "We haven't compared a gradient at Tl with measurement, so the known error doesn't cover it.", "The remaining notes are on the crystal's structure and ground state.", "Without spin–orbit coupling, the gap in r²SCAN+rVV10 of a halide of Tl or Pb is typically about 10% too narrow.", "With spin–orbit coupling a gap in r²SCAN+rVV10 is usually too narrow, so it needn't be nearer the real one than the gap without."], "caution": "Some of these results are doubtful; see the notes after them.", "structure": {"cell": {"a": 7.82, "b": 8.517, "c": 14.138, "beta": 123.98}, "sites": [["Cs", "4e", 0.2823, 0.0735, 0.7528], ["Tl", "2a", 0, 0, 0], ["Sb", "2d", 0.5, 0, 0.5], ["Br", "4e", 0.2008, 0.0056, 0.2646], ["Br", "4e", 0.234, 0.6765, 0.0328], ["Br", "4e", 0.3557, 0.2167, 0.0319]], "relaxed_in": "r²SCAN+rVV10", "starting_structure": "a calculated one from the Alexandria database"}, "values": {"sites": {"Cs": {"Vzz_1e21_V_per_m2": -2.45, "asymmetry": 0.92, "isotope": "133Cs", "quadrupole_coupling_size_MHz": 0.203, "highest_NQR_line_MHz": 0.04}, "Tl": {"Vzz_1e21_V_per_m2": 2.93, "asymmetry": 0.55}, "Sb": {"Vzz_1e21_V_per_m2": 0.55, "asymmetry": 0.77, "isotope": "121Sb", "quadrupole_coupling_size_MHz": 7.27, "highest_NQR_line_MHz": 2.0}, "Br1": {"Vzz_1e21_V_per_m2": 26.1, "asymmetry": 0.11, "Vzz_axis": "towards a neighbouring Sb", "isotope": "79Br", "quadrupole_coupling_size_MHz": 195, "highest_NQR_line_MHz": 97.6}, "Br2": {"Vzz_1e21_V_per_m2": 25.1, "asymmetry": 0.04, "Vzz_axis": "towards a neighbouring Sb", "isotope": "79Br", "quadrupole_coupling_size_MHz": 188, "highest_NQR_line_MHz": 93.8}, "Br3": {"Vzz_1e21_V_per_m2": 26.0, "asymmetry": 0.08, "Vzz_axis": "towards a neighbouring Sb", "isotope": "79Br", "quadrupole_coupling_size_MHz": 194, "highest_NQR_line_MHz": 97.1}}}, "ground_state": {"method": "r²SCAN+rVV10", "program": "dft", "energy_above_hull_meV_per_atom": 25, "magnetic_order": "none"}, "notes_on_the_results": {"notes": ["By Löwdin's projections, Br1's p orbital along the axis of Vzz holds 1.61 electrons, and the two across it 1.88 each on average; Br2's p orbital along the axis of Vzz holds 1.62 electrons, and the two across it 1.87 each on average; Br3's p orbital along the axis of Vzz holds 1.62 electrons, and the two across it 1.88 each on average. These counts move charge from anions to cations, so they compare only between sites with like neighbours, and to about 0.03 electron. In our tests such counts followed large changes of a gradient, but not always those of about 10%.", "Where the asymmetry is near 1, Vzz's sign and axis say little."]}, "run_times": {"this_property": ["r²SCAN+rVV10 single point with electric field gradients (20 atoms, 60 k-points): 17 s on 16 vCPUs (Intel Xeon).", "r²SCAN+rVV10 single point (20 atoms, 60 k-points): 42 s on 16 vCPUs (Intel Xeon).", "Together these used 16 vCPU-minutes."]}}